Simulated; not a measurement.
{"formula": "Pd(NH3)4Cl2·4NH3", "space_group": "P2_1/c", "property": "electric field gradients and quadrupole couplings", "method": {"name": "r²SCAN+rVV10", "program": "dft", "known_error": "In our tests on 74 crystals, 83 quadrupole couplings of various elements lay typically 10% from the measured ones, and within 25% four times in five, though small ones can be far off."}, "notes": ["The gradients are for atoms at rest. Vzz is the tensor's principal value of largest size. A coupling is the size of eQVzz/h, for the isotope's tabulated quadrupole moment Q (Stone, IAEA, INDC(NDS)-0833, 2021). A site's number counts its element's sites in the structure's order.", "Our tests had no ²H, and no ¹⁴N in a molecule. Where water or a CH₃, NH₃ or NH₄ group turns, a measured coupling is an average, and can be far smaller.", "The remaining notes are on the crystal's structure and ground state.", "In a crystal of molecules, the gap in r²SCAN+rVV10 was typically 35 to 45% narrower than by G₀W₀ in our tests."], "structure": {"cell": {"a": 7.618, "b": 10.022, "c": 10.541, "beta": 127}, "sites": [["Pd", "2a", 0, 0, 0], ["N", "4e", 0.1, 0.1629, 0.9402], ["N", "4e", 0.1813, 0.5769, 0.9589], ["N", "4e", 0.2612, 0.0209, 0.2343], ["N", "4e", 0.2895, 0.6795, 0.3062], ["H", "4e", 0.0229, 0.6088, 0.8977], ["H", "4e", 0.0321, 0.7181, 0.6516], ["H", "4e", 0.1924, 0.2254, 0.0355], ["H", "4e", 0.1945, 0.1363, 0.9053], ["H", "4e", 0.2036, 0.5042, 0.0346], ["H", "4e", 0.233, 0.517, 0.8123], ["H", "4e", 0.2779, 0.6549, 0.0273], ["H", "4e", 0.29, 0.5815, 0.281], ["H", "4e", 0.3047, 0.119, 0.2625], ["H", "4e", 0.3568, 0.6814, 0.4239], ["H", "4e", 0.3905, 0.5292, 0.7506], ["H", "4e", 0.3998, 0.7253, 0.2959], ["Cl", "4e", 0.38, 0.343, 0.2768]], "relaxed_in": "r²SCAN+rVV10", "starting_structure": "a measured one from the Crystallography Open Database"}, "values": {"sites": {"Pd": {"Vzz_1e21_V_per_m2": null}, "N1": {"Vzz_1e21_V_per_m2": -2.72, "asymmetry": 0.57, "isotope": "14N", "quadrupole_coupling_size_MHz": 1.35, "highest_NQR_line_MHz": 1.2}, "N2": {"Vzz_1e21_V_per_m2": -7.55, "asymmetry": 0.05, "isotope": "14N", "quadrupole_coupling_size_MHz": 3.73, "highest_NQR_line_MHz": 2.85}, "N3": {"Vzz_1e21_V_per_m2": -2.56, "asymmetry": 0.57, "isotope": "14N", "quadrupole_coupling_size_MHz": 1.26, "highest_NQR_line_MHz": 1.13}, "N4": {"Vzz_1e21_V_per_m2": -7.21, "asymmetry": 0.05, "isotope": "14N", "quadrupole_coupling_size_MHz": 3.57, "highest_NQR_line_MHz": 2.72}, "H1": {"Vzz_1e21_V_per_m2": 3.5, "asymmetry": 0.11, "isotope": "2H", "quadrupole_coupling_size_MHz": 0.242, "highest_NQR_line_MHz": 0.188}, "H2": {"Vzz_1e21_V_per_m2": 2.49, "asymmetry": 0.07, "isotope": "2H", "quadrupole_coupling_size_MHz": 0.172, "highest_NQR_line_MHz": 0.132}, "H3": {"Vzz_1e21_V_per_m2": 3.24, "asymmetry": 0.05, "isotope": "2H", "quadrupole_coupling_size_MHz": 0.224, "highest_NQR_line_MHz": 0.171}, "H4": {"Vzz_1e21_V_per_m2": 3.34, "asymmetry": 0.06, "isotope": "2H", "quadrupole_coupling_size_MHz": 0.231, "highest_NQR_line_MHz": 0.176}, "H5": {"Vzz_1e21_V_per_m2": 3.57, "asymmetry": 0.12, "isotope": "2H", "quadrupole_coupling_size_MHz": 0.247, "highest_NQR_line_MHz": 0.192}, "H6": {"Vzz_1e21_V_per_m2": 2.51, "asymmetry": 0.07, "isotope": "2H", "quadrupole_coupling_size_MHz": 0.173, "highest_NQR_line_MHz": 0.133}, "H7": {"Vzz_1e21_V_per_m2": 3.65, "asymmetry": 0.12, "isotope": "2H", "quadrupole_coupling_size_MHz": 0.252, "highest_NQR_line_MHz": 0.196}, "H8": {"Vzz_1e21_V_per_m2": 3.54, "asymmetry": 0.12, "isotope": "2H", "quadrupole_coupling_size_MHz": 0.244, "highest_NQR_line_MHz": 0.19}, "H9": {"Vzz_1e21_V_per_m2": 3.22, "asymmetry": 0.05, "isotope": "2H", "quadrupole_coupling_size_MHz": 0.223, "highest_NQR_line_MHz": 0.17}, "H10": {"Vzz_1e21_V_per_m2": 3.55, "asymmetry": 0.11, "isotope": "2H", "quadrupole_coupling_size_MHz": 0.245, "highest_NQR_line_MHz": 0.191}, "H11": {"Vzz_1e21_V_per_m2": 3.24, "asymmetry": 0.06, "isotope": "2H", "quadrupole_coupling_size_MHz": 0.224, "highest_NQR_line_MHz": 0.171}, "H12": {"Vzz_1e21_V_per_m2": 3.52, "asymmetry": 0.11, "isotope": "2H", "quadrupole_coupling_size_MHz": 0.243, "highest_NQR_line_MHz": 0.189}, "Cl": {"Vzz_1e21_V_per_m2": -0.86, "asymmetry": 0.59, "Vzz_axis": "at 46° to the line to its nearest atom, an H", "isotope": "35Cl", "quadrupole_coupling_size_MHz": 1.7, "highest_NQR_line_MHz": 0.896}}}, "ground_state": {"method": "r²SCAN+rVV10", "program": "dft", "energy_above_hull_meV_per_atom": 0, "magnetic_order": "none"}, "notes_on_the_results": {"notes": ["In 10²¹ V/m², Vzz comes out as −2.65 (asymmetry 0.66) at Pd. That isn't given as a value, since it's what is left of large parts that cancel, on which our codes have disagreed.", "By Löwdin's projections, Cl's p orbital along the axis of Vzz holds 1.89 electrons, and the two across it 1.89 each on average. These counts move charge from anions to cations, so they compare only between sites with like neighbours, and to about 0.03 electron. In our tests an imbalance of under 0.2 electron followed the gradient poorly."]}, "run_times": {"this_property": ["r²SCAN+rVV10 single point with electric field gradients (70 atoms, 60 k-points): 14 s on 16 vCPUs (AMD EPYC).", "r²SCAN+rVV10 single point (70 atoms, 60 k-points): 21 s on 16 vCPUs (AMD EPYC).", "Together these used 9.3 vCPU-minutes."]}}